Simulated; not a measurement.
{"formula": "Rb3RhCl7", "space_group": "P4/mbm", "property": "magnetic ground state among collinear orders", "method": {"name": "r²SCAN+rVV10", "program": "dft", "known_error": "On insulators without a U in our tests, it told rightly whether a magnet has a net moment or is an antiferromagnet in 124 of 135, missed measured ordered moments by 0.4 μB on average, and gave an order to 9 of 22 that really have none. Its competing phases and elements may have used any of our builds. Put on one zero, their energies agreed within 0.13 meV per atom in nine of ten, but about one magnetic run in fifty ended in another state."}, "notes": ["The moments are spins alone, and a site's is that within a sphere whose radius is about 0.4 of its atom's shortest bond. That holds only a third to three quarters of a 4d or 5d ion's spin.", "A label such as Cl3 counts that element's sites, in the structure's order.", "Without a U, the gap in r²SCAN+rVV10 of a compound with moments on an open d shell can be several times too narrow."], "caution": "Some of these results are doubtful; see the notes after them.", "structure": {"cell": {"a": 9.612, "c": 6.754}, "sites": [["Rb", "2a", 0, 0, 0], ["Rb", "4h", 0.1772, 0.6772, 0.5], ["Rh", "2d", 0, 0.5, 0], ["Cl", "2b", 0, 0, 0.5], ["Cl", "4g", 0.1723, 0.6723, 0], ["Cl", "8k", 0.3809, 0.8809, 0.2427]], "relaxed_in": "r²SCAN+rVV10", "starting_structure": "a calculated one from the Alexandria database"}, "values": {"magnetic_order": "antiferromagnetic", "kind_of_order_is_decided_in_this_method": true, "net_moment_μB_per_formula_unit": 0.0, "site_moments_μB": {"Rh": [0.56, -0.56], "Cl3": [0.05, -0.05]}, "list_of_orders": [{"order": "the ground state's order (spins opposed in all of the Rh–Rh pairs at 6.75 Å and none at 6.80 Å)", "energy_meV_per_magnetic_atom": -9.1}, {"order": "spins opposed in all of the Rh–Rh pairs at 6.75 Å and half at 6.80 Å", "energy_meV_per_magnetic_atom": -9.0}, {"order": "spins opposed in all of the Rh–Rh pairs at 6.75 Å and all at 6.80 Å", "energy_meV_per_magnetic_atom": -7.2}, {"order": "parallel spins", "energy_meV_per_magnetic_atom": 0}]}, "ground_state": {"method": "r²SCAN+rVV10", "program": "dft", "energy_above_hull_meV_per_atom": 44}, "notes_on_the_results": {"notes": ["By their coarse meshes of k-points, the list's energies can be several meV off.", "Spins are opposed in all of the Rh–Rh pairs at 6.75 Å and in none at 6.80 Å. The spins form alternating (001) layers, 6.8 Å apart. With its spins parallel, the net moment is 1.00 μB per formula unit, which counts the spin outside the spheres too.", "This is the lowest state found from seven collinear starts. The list's distances and energies, per Rh, are from rougher runs with fewer k-points, on the structure relaxed from parallel spins. With the full k-points, and relaxed only where that promised a gain, this state lies 9.1 meV per Rh below parallel spins. Relaxing this order promised next to no gain, so its structure is the one to which the parallel start relaxed. The list leaves out further states, from +1.9 up.", "The ground state leaves out spin–orbit coupling, which is strong on Rh, and can change or remove the moments, and with them the order and any gap."]}}